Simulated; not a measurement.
{"formula": "SrLa2O4", "space_group": "Cmcm", "property": "relaxed structure and formation energy", "method": {"name": "r²SCAN", "program": "dft", "known_error": "On oxides and halides in our tests, it missed measured formation enthalpies by 0.07 eV per atom and volumes by 1% on average. Its competing phases and elements may have used any of our builds. Put on one zero, their energies agreed within 0.13 meV per atom in nine of ten, but about one magnetic run in fifty ended in another state."}, "notes": ["A learned potential took the relaxation's first steps, and DFT finished it. No distortion of lower symmetry was looked for, except any that an order of spins or orbitals brings, so the crystal may be unstable against one.", "The hull is built from a list of measured and predicted phases of these elements, in the same method. Most of those were relaxed by a learned potential and then loosely by DFT, which in a few left the potential's cell as it was.", "A label such as O1 counts that element's sites, in the structure's order.", "The formation energy is relative to fcc Sr (ferromagnetic in r²SCAN, unlike the real metal; the moments lower that metal by about 8 meV per Sr atom), double hcp La and O₂ molecules.", "The relaxed crystal is itself among the listed phases, one from the Materials Project.", "The gap in r²SCAN is typically 20 to 30% too narrow, by our tests."], "values": {"formation_energy_eV_per_atom": -3.403, "energy_above_hull_meV_per_atom": 78, "cohesive_energy_eV_per_atom": 6.41, "band_gap_eV": 3.11, "gap_is_direct": false, "least_direct_gap_eV": 3.16, "density_g_per_cm3": 5.86, "volume_Å3_per_atom": 17.4, "magnetic_order": "none", "dimensions_of_bonding": 3, "is_polar": false, "nearest_neighbours_Å": {"La–O": 2.35, "Sr–O": 2.46}, "neighbours": {"Sr": "8 O (2 at 2.46, 4 at 2.79 and 2 at 3.18 Å, the nearest two 93° apart)", "La": "6 O at 2.35 to 2.52 Å [LaO₆ octahedron, angles 80 to 101°]", "O1": "4 La at 2.52 Å and 2 Sr at 3.18 Å", "O2": "2 La at 2.35 Å and 2 Sr at 2.46 Å", "O3": "3 La (2 at 2.43 and 1 at 2.46 Å) and 2 Sr at 2.79 Å"}, "shortest_distances_of_other_pairs_Å": {"Sr–Sr": 3.56, "La–La": 3.56, "Sr–La": 3.64}, "lowest_mixture_of_other_formulas": [{"formula": "La2O3", "space_group": "P-3m1", "share_of_atoms": 0.714, "formation_energy_eV_per_atom": -3.683, "structure_is_from": "the Materials Project"}, {"formula": "SrO", "space_group": "Fm-3m", "share_of_atoms": 0.286, "formation_energy_eV_per_atom": -2.976, "structure_is_from": "the Materials Project"}], "energy_above_that_mixture_meV_per_atom": 78}, "structure": {"cell": {"a": 3.558, "b": 11.897, "c": 11.508}, "sites": [["Sr", "4c", 0, 0.113, 0.25], ["La", "8f", 0, 0.3682, 0.075], ["O", "4a", 0, 0, 0], ["O", "4c", 0, 0.4705, 0.25], ["O", "8f", 0, 0.2667, 0.6112]], "relaxed_in": "r²SCAN", "before_relaxation": {"source": "a calculated one from the Materials Project", "space_group": "Cmcm", "cell": {"a": 3.582, "b": 11.96, "c": 11.562}, "sites": [["Sr", "4c", 0, 0.1115, 0.25], ["La", "8f", 0, 0.3679, 0.0745], ["O", "4a", 0, 0, 0], ["O", "4c", 0, 0.4698, 0.25], ["O", "8f", 0, 0.2652, 0.6105]]}}, "notes_on_the_results": {"notes": ["Through its 8 O, Sr shares faces with 2 Sr, edges with 10 La, and corners with 2 Sr and 4 La. Through its 6 O, La shares edges with 5 Sr and 5 La, and corners with 2 Sr and 3 La (La–O–La 118 to 180°).", "Another structure of this formula, one from the Materials Project in space group Pnma, lies 35 meV per atom below the crystal. That structure has a formation energy of −3.438 eV per atom and 16.7 Å³ per atom, and is listed with 28 atoms in its primitive cell. On its own mesh of k-points, that structure's gap is 3.7 eV in r²SCAN.", "No moments survive from a start with parallel spins.", "The band gap is indirect, from Γ to the zone-boundary point k = (0, 1, 0). The least direct gap lies at the zone-boundary point k = (0, 1, 0). Here k is in the reciprocal axes of the conventional cell."]}, "run_times": {"relaxation_and_ground_state": ["The learned potential PET-MAD, first guess at the structure, which DFT may not use (14 atoms): 10 s on 4 vCPUs (Intel Xeon).", "r²SCAN single point, 2 runs (14 atoms): 18 s (48 k-points, spin-polarised) and 22 s (192 k-points) on 4 vCPUs (AMD EPYC).", "r²SCAN relaxation (14 atoms, 48 k-points, 6 steps): 18 s on 4 vCPUs (AMD EPYC).", "r²SCAN single point with band energies (14 atoms, 48 k-points, bands at 70 k-points): 9 s on 16 vCPUs (AMD EPYC).", "r²SCAN single point with band energies (14 atoms, 48 k-points, bands at 15 k-points): 14 s on 4 vCPUs (AMD EPYC).", "Together these used 7.9 vCPU-minutes."]}}